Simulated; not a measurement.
{"formula": "La2AgO4", "space_group": "I4/mmm", "property": "relaxed structure and formation energy", "method": {"name": "r²SCAN", "program": "dft", "known_error": "On oxides and halides in our tests, it missed measured formation enthalpies by 0.07 eV per atom and volumes by 1% on average. Its competing phases and elements may have used one too. Put on one zero, their energies agreed within 0.13 meV per atom in nine of ten, but about one magnetic run in fifty ended in another state."}, "notes": ["A learned potential took the relaxation's first steps, and DFT finished it. No distortion of lower symmetry was looked for, except any that an order of spins or orbitals brings, so the crystal may be unstable against one.", "The hull is built from a list of measured and predicted phases of these elements, in the same method. Most of those were relaxed by a learned potential and then loosely by DFT, which in a few left the potential's cell as it was.", "In our tests the cohesive energies of 22 transition metals missed by 0.4 eV per atom on average, and a compound carries its elements' errors in proportion.", "The states at the Fermi level are averaged over about 0.1 eV.", "A label such as O1 counts that element's sites, in the structure's order.", "The formation energy is relative to fcc Ag, double hcp La and O₂ molecules.", "Our list of phases has no other structure of this formula, so none was compared."], "caution": "Some of these results are doubtful; see the notes after them.", "values": {"formation_energy_eV_per_atom": -2.733, "energy_above_hull_meV_per_atom": 0, "cohesive_energy_eV_per_atom": 5.89, "band_gap_eV": 0.0, "states_at_fermi_level_per_eV_per_atom": 0.08, "unenhanced_sommerfeld_coefficient_mJ_per_K2_per_mol_of_atoms": 0.18, "density_g_per_cm3": 7.0, "volume_Å3_per_atom": 15.25, "magnetic_order": "none", "dimensions_of_bonding": 3, "is_polar": false, "nearest_neighbours_Å": {"Ag–O": 2.08, "La–O": 2.41}, "neighbours": {"Ag": "4 O at 2.08 Å [AgO₄ square]", "La": "8 O (4 at 2.41 and 4 at 2.79 Å) [LaO₈ cube]", "O1": "2 Ag at 2.08 Å (180° apart) and 4 La at 2.79 Å", "O2": "4 La at 2.41 Å"}, "shortest_distances_of_other_pairs_Å": {"Ag–La": 3.48, "La–La": 3.73}, "lowest_mixture_of_other_formulas": [{"formula": "La3AgO6", "space_group": "P-1", "share_of_atoms": 0.952, "formation_energy_eV_per_atom": -2.861, "structure_is_from": "OQMD"}, {"formula": "Ag", "share_of_atoms": 0.048}], "energy_above_that_mixture_meV_per_atom": -8}, "structure": {"cell": {"a": 4.155, "c": 12.364}, "sites": [["Ag", "2a", 0, 0, 0], ["La", "4e", 0, 0, 0.349], ["O", "4c", 0, 0.5, 0], ["O", "4d", 0, 0.5, 0.25]], "relaxed_in": "r²SCAN", "before_relaxation": {"source": "a calculated one from the Alexandria database", "space_group": "I4/mmm", "cell": {"a": 4.187, "c": 12.418}, "sites": [["Ag", "2a", 0, 0, 0], ["La", "4e", 0, 0, 0.3481], ["O", "4c", 0, 0.5, 0], ["O", "4d", 0, 0.5, 0.25]]}}, "notes_on_the_results": {"notes": ["Through its 4 O, Ag shares edges with 8 La, and corners with 4 Ag (Ag–O–Ag 180°). Through its 8 O, La shares a face with 1 La, edges with 4 Ag and 8 La, and corners with 4 La.", "The relaxed crystal is itself among the listed phases, one built by analogy with a form of La₂CuO₄.", "No lower state came from starting with parallel or opposed spins. The first, coarse run had moments, which died in the relaxation.", "By the formula's charges, there are holes on its Ag or its anions, which r²SCAN may spread too far. So the real crystal may have moments or a gap, as most other salts with such holes do in our calculations."]}, "run_times": {"relaxation_and_ground_state": ["The learned potential PET-MAD, first guess at the structure, which DFT may not use (7 atoms): 10 s on 4 vCPUs (Intel Xeon).", "r²SCAN single point, 9 runs: from 6 s (7 atoms, 200 k-points, light settings) to 17 s (14 atoms, 128 k-points, spin-polarised, light settings) on 4 vCPUs (AMD EPYC), summing to 93 s.", "r²SCAN single point (14 atoms, 144 k-points, spin-polarised, light settings): 10 s on 16 vCPUs (AMD EPYC).", "r²SCAN relaxation, 2 runs (7 atoms, 400 k-points, spin-polarised, 6 steps): 15 to 17 s each on 16 vCPUs (AMD EPYC).", "r²SCAN single point with band energies (7 atoms, 400 k-points, bands at 184 k-points): 17 s on 4 vCPUs (AMD EPYC).", "Together these used 19 vCPU-minutes."]}}